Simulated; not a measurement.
{"material": "amorphous SiO₂/largely crystalline HfO₂ with an oxide layer of 75% V and 25% Lu", "family": "dipole layers between amorphous silica and largely crystalline hafnia", "design": {"dopant": "Lu", "codopant": "V", "share": 75}, "added_cations_1e14_per_cm2": {"Lu": 1.81, "V": 5.44}, "method": "Learned potentials made this structure. NEP89 quenched the two films, and PET-MAD relaxed them, and then, with every mass set to 25 u, melted the middle of the stack at 5000 K, held it at 3200 K for 4.5 ps, cooled it to 1400 K in 9 ps and then to 100 K, and relaxed it. r²SCAN at 500 eV (PAW, Γ point, dipole correction) then relaxed it for up to 12 steps, towards 0.12 eV/Å. Atoms tagged 0 stayed where the potentials put them, and those tagged 2 moved as one body. The undoped stacks' and crystalline oxides' values were calculated beforehand in the DFT code, with the same PAW files. A threshold shift is the vacuum step of a blank, which is the same stack with a layer of HfO₂, less this stack's.", "check_against_measurements": "This method missed its check: for six elements, differences between mean shifts were 0.32 V off, where 0.25 was allowed and predicting no change gives 0.44. That supports a large change's direction, and not its size. The other quantities are unchecked. No measured shift was compared for Lu. No measured shift was compared for V.", "limits": "There is no silicon channel, gate metal or fixed charge, and the layer was put at the interface by hand. The potentials have no explicit long-range electrostatics. PET-MAD's energies favour large dipoles more than r²SCAN's do, so it probably exaggerates differences between layers. The slab's free faces can set its gap. The melt's height is fixed by an assumed volume for each oxide, which the added thickness mostly repeats.", "note": "This is one small glass. Its step scatters from glass to glass by 0.6 to 1.2 V, depending on the layer, so only the mean of many is a prediction. A state's shares are as the DFT code divides it among the atoms, and another division would give other shares.", "zero_of_the_shifts": "The blank only adds HfO₂ to HfO₂, which should shift nothing, yet its vacuum step lies 0.26 ± 0.05 V from that of the stack with no layer, for an unknown cause. So the zero of these shifts is unsure by about that much, and those from the blank were mostly more negative than the measured ones. This layer's mean shift is negative from the blank and positive from the stack with no layer, so the calculation doesn't show which way it moves a threshold.", "threshold_shift_of_all_cells_V": {"mean": -0.112, "standard_error": 0.066, "cells": 127, "mean_from_the_stack_with_no_layer": 0.15}, "r2SCAN": {"vacuum_step_hafnia_less_silica_eV": -2.152, "slab_gap_eV": 2.259, "highest_filled_state_shares": {"Si": 0.02, "O": 0.87, "Hf": 0.01, "V": 0.02, "Lu": 0.08}, "lowest_empty_state_shares": {"Si": 0.0, "O": 0.25, "Hf": 0.04, "V": 0.71, "Lu": 0.0}, "threshold_shift_V": 0.374, "largest_force_left_eV_per_angstrom": 0.118, "dopants": {"Lu": {"effective_coordination_number": 5.45, "oxygen_bond_angstrom": 2.215, "share_of_its_oxygens_on_Si": 0.27, "share_of_its_oxygens_on_Hf": 0.55}, "V": {"effective_coordination_number": 3.87, "oxygen_bond_angstrom": 1.719, "share_of_its_oxygens_on_Si": 0.04, "share_of_its_oxygens_on_Hf": 0.7}}, "Si_O_Si_bridges": 46, "oxygens_on_one_Si": 4, "O_O_bonds": 0}, "structure_from_the_learned_potentials": {"cell_angstrom": [10.5, 10.5, 30.0], "elements": "Si O O Si O O O O O O O O O O Si O O O O Si O Si O Si O O O Si O O Si O Si Si O O O O O Si O O Si Si Si Si Si O O O O O O Si Si O O O Si Si Si Si O O O O O O Si Si O O O O O Hf O O Hf Hf O O O Hf Hf O Hf O Hf O O Hf O O O O O O O O O O Hf Hf O Hf O Hf Hf Hf O O Hf O O O O O O O O Hf O O O O O O Hf O O Hf O Hf Hf O Hf O Hf Hf Hf O O O O V O Lu O O Lu O O O O O O V V O V O V O O V O O O O", "tags": "01100000110010110111111101010010011001101110101111100110110000110000011012222112121222122211122222122121112111112111221112112121122211112221212211111111111111111111111111", "positions_angstrom": [[5.218, 5.362, 8.077], [0.952, 6.362, 11.676], [8.337, 3.758, 9.405], [4.324, 3.213, 6.188], [1.137, 1.319, 6.004], [6.629, 0.207, 6.206], [0.399, 10.289, 8.158], [4.559, 6.758, 7.518], [9.22, 6.185, 10.15], [0.161, 2.256, 12.461], [2.836, 3.386, 5.546], [2.194, 7.564, 6.734], [1.043, 8.221, 9.836], [7.838, 1.337, 8.323], [1.017, 2.878, 9.295], [9.362, 7.749, 12.211], [4.456, 1.588, 6.316], [9.166, 9.282, 10.015], [5.542, 7.086, 11.905], [9.17, 1.472, 12.417], [5.407, 5.516, 9.665], [4.433, 9.805, 9.455], [2.28, 0.602, 12.661], [4.155, 3.83, 13.245], [0.028, 6.51, 5.585], [4.7, 9.566, 12.629], [10.154, 7.907, 7.739], [9.82, 6.282, 11.691], [5.563, 3.87, 5.312], [4.366, 4.037, 7.61], [1.781, 2.048, 12.108], [4.326, 9.26, 6.365], [7.028, 4.199, 6.014], [9.471, 4.914, 9.2], [10.321, 6.92, 20.662], [3.38, 8.829, 8.73], [7.637, 2.713, 6.222], [3.601, 0.124, 10.553], [2.786, 3.063, 12.83], [1.472, 2.885, 6.282], [3.246, 6.634, 10.543], [7.265, 9.202, 12.046], [5.78, 8.684, 11.756], [0.607, 7.782, 6.415], [1.902, 7.449, 10.975], [0.201, 0.11, 6.536], [8.831, 9.141, 11.633], [4.54, 4.731, 11.975], [9.504, 10.391, 12.432], [1.942, 5.533, 16.495], [5.563, 8.929, 10.173], [1.792, 2.91, 7.874], [9.182, 0.542, 6.225], [4.669, 6.015, 11.027], [8.62, 2.163, 9.485], [9.522, 5.233, 7.635], [2.386, 8.63, 11.954], [1.911, 2.309, 10.51], [10.381, 8.952, 8.971], [7.81, 1.194, 6.722], [5.103, 0.162, 6.758], [3.623, 8.076, 7.304], [0.455, 4.361, 9.62], [8.346, 1.72, 11.027], [5.194, 0.178, 8.366], [0.514, 9.245, 5.701], [6.644, 5.122, 7.309], [0.252, 3.848, 5.809], [9.777, 5.136, 6.048], [3.235, 9.978, 12.011], [10.191, 1.964, 9.174], [8.309, 4.967, 5.326], [2.988, 1.014, 16.34], [5.424, 8.492, 22.864], [5.425, 5.772, 22.679], [1.927, 7.027, 24.261], [1.926, 5.773, 22.679], [4.964, 5.763, 18.907], [8.858, 5.271, 20.368], [5.422, 1.772, 24.253], [7.441, 9.64, 21.002], [3.672, 0.478, 24.617], [3.669, 10.08, 21.024], [7.173, 9.609, 23.15], [0.174, 4.364, 23.167], [1.921, 3.247, 22.871], [5.743, 6.317, 20.655], [7.17, 2.919, 24.687], [8.92, 1.772, 24.255], [8.923, 3.25, 22.874], [1.633, 10.042, 18.72], [0.202, 9.234, 17.533], [4.824, 0.541, 18.551], [7.172, 8.173, 24.683], [1.917, 0.523, 22.666], [8.927, 5.778, 22.685], [8.92, 0.525, 22.666], [1.925, 8.494, 22.863], [0.173, 4.46, 21.094], [0.171, 2.918, 24.688], [5.422, 0.521, 22.665], [1.881, 7.957, 17.167], [3.673, 4.362, 23.159], [3.724, 7.758, 18.133], [7.484, 2.272, 17.303], [8.915, 0.906, 20.538], [3.675, 8.175, 24.682], [1.666, 6.106, 20.651], [6.901, 2.738, 15.15], [3.697, 3.77, 19.35], [6.992, 4.68, 21.046], [3.768, 4.883, 21.051], [5.424, 7.025, 24.262], [10.219, 8.128, 15.848], [3.504, 3.653, 17.268], [7.393, 4.8, 18.364], [7.17, 0.477, 24.622], [3.677, 5.73, 24.634], [2.556, 2.244, 19.817], [9.896, 4.969, 18.628], [6.986, 1.33, 19.92], [3.674, 9.61, 23.146], [8.813, 2.976, 19.768], [0.255, 1.718, 20.59], [7.174, 5.73, 24.64], [9.47, 7.762, 18.29], [8.924, 8.496, 22.872], [0.039, 9.706, 21.072], [1.841, 0.393, 20.442], [5.424, 3.246, 22.868], [0.182, 5.731, 24.643], [1.92, 1.772, 24.254], [7.63, 6.98, 20.315], [5.527, 10.221, 20.261], [9.085, 8.435, 20.126], [2.756, 7.462, 19.84], [0.175, 9.612, 23.148], [0.169, 0.477, 24.623], [8.926, 7.028, 24.268], [0.487, 3.32, 19.326], [7.173, 4.364, 23.165], [1.956, 7.454, 14.347], [3.671, 2.919, 24.683], [0.178, 8.174, 24.681], [5.736, 1.054, 15.888], [6.098, 5.506, 17.319], [1.031, 2.612, 14.99], [9.069, 5.898, 16.888], [5.297, 8.319, 19.606], [9.359, 5.035, 12.535], [9.924, 3.935, 14.167], [5.452, 3.03, 13.787], [4.366, 6.38, 16.717], [1.937, 4.794, 19.167], [8.321, 4.103, 15.524], [10.449, 5.685, 15.254], [7.02, 6.696, 16.667], [3.432, 4.944, 16.178], [4.53, 0.364, 16.857], [9.26, 10.213, 18.956], [1.082, 7.071, 15.598], [4.46, 9.178, 16.812], [7.187, 2.815, 18.814], [0.245, 0.247, 16.135], [0.673, 2.416, 17.593], [1.282, 1.573, 16.242], [5.538, 3.118, 18.982], [8.398, 2.102, 13.717], [3.593, 4.76, 14.467], [5.818, 4.275, 16.205]]}, "structure_after_r2SCAN": {"cell_angstrom": [10.5, 10.5, 30.0], "elements": "Si O O Si O O O O O O O O O O Si O O O O Si O Si O Si O O O Si O O Si O Si Si O O O O O Si O O Si Si Si Si Si O O O O O O Si Si O O O Si Si Si Si O O O O O O Si Si O O O O O Hf O O Hf Hf O O O Hf Hf O Hf O Hf O O Hf O O O O O O O O O O Hf Hf O Hf O Hf Hf Hf O O Hf O O O O O O O O Hf O O O O O O Hf O O Hf O Hf Hf O Hf O Hf Hf Hf O O O O V O Lu O O Lu O O O O O O V V O V O V O O V O O O O", "tags": "01100000110010110111111101010010011001101110101111100110110000110000011012222112121222122211122222122121112111112111221112112121122211112221212211111111111111111111111111", "positions_angstrom": [[5.218, 5.362, 8.077], [0.961, 6.352, 11.663], [8.342, 3.759, 9.406], [4.324, 3.213, 6.188], [1.137, 1.319, 6.004], [6.629, 0.207, 6.206], [0.399, 10.289, 8.158], [4.559, 6.758, 7.518], [9.229, 6.192, 10.139], [0.158, 2.246, 12.448], [2.836, 3.386, 5.546], [2.194, 7.564, 6.734], [1.044, 8.227, 9.836], [7.838, 1.337, 8.323], [1.019, 2.879, 9.294], [9.391, 7.754, 12.216], [4.456, 1.588, 6.316], [9.168, 9.281, 10.022], [5.498, 7.07, 11.908], [9.163, 1.471, 12.405], [5.426, 5.509, 9.661], [4.434, 9.802, 9.449], [2.26, 0.58, 12.643], [4.142, 3.839, 13.214], [0.028, 6.51, 5.585], [4.704, 9.566, 12.629], [10.154, 7.907, 7.739], [9.83, 6.29, 11.671], [5.563, 3.87, 5.312], [4.366, 4.037, 7.61], [1.783, 2.037, 12.1], [4.326, 9.26, 6.365], [7.028, 4.199, 6.014], [9.474, 4.912, 9.195], [10.337, 7.001, 20.636], [3.38, 8.829, 8.73], [7.637, 2.713, 6.222], [3.606, 0.122, 10.552], [2.787, 3.031, 12.856], [1.472, 2.885, 6.282], [3.237, 6.615, 10.495], [7.261, 9.153, 12.045], [5.768, 8.663, 11.756], [0.607, 7.782, 6.415], [1.91, 7.439, 10.953], [0.201, 0.11, 6.536], [8.827, 9.131, 11.635], [4.498, 4.704, 11.92], [9.471, 10.389, 12.448], [1.987, 5.582, 16.478], [5.551, 8.914, 10.176], [1.792, 2.91, 7.874], [9.182, 0.542, 6.225], [4.654, 6.005, 11.0], [8.62, 2.164, 9.48], [9.522, 5.233, 7.635], [2.414, 8.604, 11.939], [1.925, 2.32, 10.511], [10.381, 8.952, 8.971], [7.81, 1.194, 6.722], [5.103, 0.162, 6.758], [3.623, 8.076, 7.304], [0.454, 4.359, 9.625], [8.336, 1.721, 11.024], [5.194, 0.178, 8.366], [0.514, 9.245, 5.701], [6.644, 5.122, 7.309], [0.252, 3.848, 5.809], [9.777, 5.136, 6.048], [3.24, 9.968, 11.999], [10.196, 1.958, 9.198], [8.309, 4.967, 5.326], [2.993, 1.072, 16.335], [5.417, 8.597, 22.838], [5.418, 5.878, 22.654], [1.92, 7.132, 24.235], [1.919, 5.878, 22.654], [4.985, 5.803, 18.876], [8.856, 5.351, 20.33], [5.415, 1.877, 24.227], [7.438, 9.716, 20.982], [3.665, 0.584, 24.592], [3.673, 10.155, 20.996], [7.166, 9.714, 23.124], [0.167, 4.469, 23.141], [1.914, 3.352, 22.845], [5.73, 6.382, 20.621], [7.164, 3.024, 24.661], [8.914, 1.877, 24.229], [8.917, 3.355, 22.848], [1.628, 10.084, 18.695], [0.196, 9.262, 17.508], [4.822, 0.609, 18.515], [7.166, 8.278, 24.657], [1.91, 0.628, 22.64], [8.921, 5.883, 22.66], [8.914, 0.63, 22.64], [1.919, 8.599, 22.837], [0.172, 4.541, 21.06], [0.164, 3.023, 24.663], [5.415, 0.626, 22.639], [1.882, 7.993, 17.14], [3.667, 4.467, 23.134], [3.726, 7.818, 18.08], [7.502, 2.34, 17.272], [8.926, 0.973, 20.502], [3.668, 8.28, 24.656], [1.677, 6.172, 20.615], [6.902, 2.785, 15.116], [3.698, 3.839, 19.316], [6.987, 4.76, 21.014], [3.767, 4.968, 21.019], [5.418, 7.13, 24.236], [10.202, 8.11, 15.861], [3.526, 3.696, 17.238], [7.394, 4.866, 18.314], [7.164, 0.582, 24.596], [3.67, 5.835, 24.608], [2.586, 2.301, 19.787], [9.897, 5.038, 18.59], [6.994, 1.377, 19.865], [3.668, 9.715, 23.12], [8.806, 3.052, 19.737], [0.261, 1.791, 20.526], [7.168, 5.835, 24.614], [9.452, 7.806, 18.29], [8.918, 8.601, 22.846], [0.022, 9.805, 21.054], [1.845, 0.47, 20.4], [5.417, 3.351, 22.842], [0.175, 5.836, 24.617], [1.914, 1.877, 24.228], [7.624, 7.05, 20.284], [5.527, 10.279, 20.221], [9.076, 8.498, 20.118], [2.78, 7.513, 19.803], [0.169, 9.717, 23.122], [0.162, 0.582, 24.597], [8.92, 7.134, 24.242], [0.484, 3.403, 19.282], [7.166, 4.469, 23.139], [1.959, 7.498, 14.331], [3.665, 3.024, 24.657], [0.172, 8.28, 24.656], [5.754, 1.105, 15.868], [6.103, 5.559, 17.273], [1.031, 2.63, 14.971], [9.063, 5.978, 16.84], [5.3, 8.386, 19.561], [9.341, 5.052, 12.52], [9.918, 3.944, 14.134], [5.447, 3.058, 13.762], [4.374, 6.431, 16.696], [1.94, 4.859, 19.129], [8.31, 4.158, 15.49], [10.489, 5.681, 15.24], [7.014, 6.753, 16.605], [3.469, 4.974, 16.138], [4.541, 0.421, 16.823], [9.264, 10.265, 18.932], [1.099, 7.081, 15.581], [4.477, 9.232, 16.771], [7.19, 2.864, 18.787], [0.251, 0.267, 16.111], [0.686, 2.451, 17.575], [1.282, 1.6, 16.224], [5.543, 3.184, 18.965], [8.398, 2.119, 13.705], [3.606, 4.808, 14.422], [5.796, 4.329, 16.156]]}, "run_times": ["melt and quench of 2 cells with the learned potential PET-MAD, 64 runs (170 atoms): 2,165 to 5,495 s each on 4 vCPUs (AMD EPYC, Intel Xeon).", "r²SCAN relaxation, 128 runs (170 atoms): 115 to 897 s each on 16 vCPUs (AMD EPYC, Intel Xeon).", "HSE06 single point, 4 runs (170 atoms): 672 to 1,406 s each on 16 vCPUs (AMD EPYC, Intel Xeon)."]}